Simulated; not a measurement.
{"formula": "MgIn2Sn", "space_group": "P4mm", "property": "optical response and colour of a metal", "method": {"name": "r²SCAN", "program": "dft", "known_error": "In our tests on 21 metals, its reflectance near 633 nm missed the measured one by 4 percentage points in the median, but by 19 to 28 in copper, TiN and AuAl₂, and in an earlier test by 38 in VN."}, "notes": ["The spectrum is that of independent particles, without local fields or spin–orbit coupling. The free electrons' damping isn't calculated, but taken as 0.1 eV. The transitions between bands are smeared by 0.1 eV, and their lifetimes, which would smooth peaks and dips, are left out.", "A reflectance is a flat surface's at normal incidence, and the colour is that of its mirror reflection in daylight. They and ε are means over polarisations. The film is free-standing and has that mean ε, and the sunlight is AM1.5G. The sphere is far smaller than the wavelength, and a value for a range is a mean over photon energy.", "The lowest plasmon is taken as the first energy at which ε₁ rises through zero with an ε₂ under 2, or under 5 if that zero is sharp. The strongest peak of energy loss can lie far higher. Over 8 eV ε₁ often grazes zero, so the plasmon can be many eV wide, and another zero could have counted. Its energy hasn't been tested against measurement.", "The remaining notes are on the crystal's structure and ground state.", "r²SCAN puts grey tin, the reference for Sn, about 0.1 eV per atom too far below white tin, the metal (against the real difference in Mehl et al., arXiv:2010.07168). So a metal's formation energy can be about 0.1 eV too high for each Sn atom, as our fit to measured intermetallics also finds, with a wide scatter. That changes its energy above the hull only where elemental Sn is a competing phase."], "structure": {"cell": {"a": 3.281, "c": 9.302}, "sites": [["Mg", "1a", 0, 0, 0], ["In", "1a", 0, 0, 0.5047], ["In", "1b", 0.5, 0.5, 0.7701], ["Sn", "1b", 0.5, 0.5, 0.2285]], "relaxed_in": "r²SCAN", "starting_structure": "a calculated one from the Alexandria database"}, "values": {"unscreened_plasma_energy_of_free_electrons_eV": 8.3, "least_unscreened_plasma_energy_over_polarisations_eV": 7.85, "polarisation_of_plasmon_and_onset": "none, as they are those of the mean ε", "lowest_plasmon_eV": 11.83, "interband_onset_eV": null, "reflectance_percent": {"450 nm": 88, "550 nm": 88, "633 nm": 87, "650 nm": 87}, "permittivity_at_633_nm": {"ε1": -40, "ε2": 22}, "interband_ε2": {"0.5 eV": 124, "0.75 eV": 110, "1 eV": 78, "1.25 eV": 52, "1.5 eV": 41, "2 eV": 20, "3 eV": 5.3, "5 eV": 1.4}, "plasmonic_quality_−ε1/ε2_at_633_nm": 1.8, "colour_CIELAB": {"L*": 95, "a*": 0, "b*": 0, "C*": 0}, "sunlight_absorbed_by_an_opaque_piece_percent": 13, "daylight_through_a_10_nm_film_percent": 13, "width_of_hyperbolic_range_eV": 0.0, "absorption_of_a_small_sphere_in_water_um2_per_um3": {"400 to 700 nm": 4.4, "700 to 1350 nm": 1.3}, "mean_interband_ε2_from_800_to_2500_nm": 79}, "ground_state": {"method": "r²SCAN", "program": "dft", "energy_above_hull_meV_per_atom": 90, "magnetic_order": "none"}, "notes_on_the_results": {"notes": ["The free electrons' plasma energy is 8.30 eV (8.5 across c and 7.8 along c). With the transitions between bands, the lowest plasmon lies at 11.83 eV, where the mean ε₁ rises through zero and ε₂, with the free electrons' part, is 0.11.", "The mean ε₂ of the transitions between bands is already over 1 at 0.3 eV, the lowest energy that is looked at, so no onset is given. A clear window, in which it stays under 1 just above the plasmon, is looked for only where the plasmon lies under 5 eV.", "At 633 nm, depending on the polarisation, it reflects 88% across c and 85% along c, a contrast of 3 points.", "The absorption of a small sphere of it in water has no strong, clear peak between 0.5 and 5 eV, but rises to 90 μm² per μm³ by 5 eV. The sphere's plasmon needs ε₁ near −3.5 and a small ε₂."]}, "run_times": {"this_property": ["r²SCAN single point with independent-particle optics (4 atoms, 588 k-points, 147-point k-mesh for the optics, 55 bands, k·p interpolation between the k-points): 26 s on 4 vCPUs (AMD EPYC)."]}}